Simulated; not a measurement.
{"property": "core-level binding energies and their shifts (XPS)", "surface": "α-cristobalite SiO₂(101) with 4.9 single silanols per nm²", "species": "What this step leaves on the surface.", "step": "Surface group's replacement, on α-cristobalite SiO₂(101) with 4.9 single silanols per nm²: MeSO₃H replaces a surface OH with O₃SMe, releasing H₂O", "equation": "OH* + MeSO₃H → O₃SMe* + H₂O", "notation": "A star marks what is bound to the surface.", "molecules": ["MeSO₃H, methanesulfonic acid", "H₂O, water"], "structure_from": "r²SCAN+rVV10 in our DFT code relaxed it, after a search with a learned potential. In that functional the step's energy is -0.33 eV, where a negative one is downhill. That doesn't show that the step occurs, and the product may have lower forms.", "series": ["Core levels after a step on several surfaces: MeSO₃H replaces a surface OH with O₃SMe, releasing H₂O, changing the surface", "Core levels after a step on α-cristobalite SiO₂(101) with 4.9 single silanols per nm²: HY replaces a surface OH with Y, releasing H₂O, changing the molecule HY"], "slab": "The slab was cut from the bulk crystal, with two sheets of tetrahedra. Its lowest layers are held at the bulk's places, and their cut bonds are capped with H. Its top was annealed with the learned potential PET-MAD-S 1.6, and r²SCAN+rVV10 then chose among several forms. Here its cell has 66 O, 32 Si, 18 H, C and S in all, on 1.63 nm², which makes 0.61 of the added species per nm².", "definition": "A binding energy is the energy that takes one electron out of that atom's core shell, with the other electrons relaxed and the nuclei held, as in the main line of an X-ray photoelectron spectrum (XPS). It counts from the clean face's vacuum level, with the substrate's own lines held where they are on the clean face, as spectra are aligned in practice. A measured spectrum counts from the sample's Fermi level, and so lies several eV lower, so it's the distances between the lines here, the substrate's included, that compare with one. A shift is this line less the other, so that a positive one is a higher binding energy. Its initial-state part is the change in the depth of the shell's Kohn–Sham level without a hole, and its final-state part is the rest, which is negative where the hole is better screened. Satellites, multiplets and vibrations are left out.", "method": "Plane-wave PAW DFT in VASP 6.6.1, in r²SCAN, HSE06 and PBEsol, all on that one structure, with a cutoff of 450 eV, real-space projectors, Gaussian smearing of 0.05 eV, the Γ point, and the Coulomb kernel cut off across the vacuum. The PAW files are O, Si_GW, H, C and S_GW. Each energy is the difference of two self-consistent total energies, with and without the hole (ΔSCF). The hole is spherical and has no spin, and the rest of the core is frozen. The runs have no spin. The electron leaves the slab. Our own classical correction turns the thin slab, with a hole in every cell, into a thick solid with one hole. It treats the hole as a charge in a layered dielectric (after Komsa and Pasquarello, Phys. Rev. Lett. 110, 095505, 2013), whose permittivity is the slab's own answer to a field in r²SCAN. With a hole the bands' fillings are held, with few or no empty bands, so VASP's warnings of too few bands and of their order are expected. The energy is minimised until a step gains under 3 meV, or for at most 16 steps (twice, if those still gain over 30), in PBEsol from the ground state's orbitals, and then in each other functional from the last one's. That aims at the state which grows out of the ground state, though where the hole pulls an empty level down, electrons can drift into it. Charges are Bader's, from critic2, and count the hole's own. They're only a rough guide to a shift, since a hole makes its atom's basin swell, and the border between two atoms of one element moves easily. So a species' gain of Bader electrons overstates what the hole draws from the slab, most of all where its atom is bonded to the surface. A bond here is a distance within about 0.4 Å of the sum of two covalent radii.", "scale": "The calculation gives only differences, so each functional is made to match one measured line of each element, which no shift depends on: O 1s at 539.9 eV in H2O gas (as given by Ozaki et al., 2016); S 2p3/2 at 170.2 eV in H2S gas (as given by Jolly, 1980); C 1s at 290.84 eV in CH4 gas (as given by Wang and Chong, 2025); Si 2p3/2 at 107.1 eV in SiH4 gas (our estimate from the 107.3 eV that Ozaki et al., 2016 give for Si 2p, which we take for the doublet's centre).", "known_errors": "Our lab check was on OH, water and small molecules on oxides, half of them on TiO₂. r²SCAN missed 14 measured shifts between two lines of one element in one sample by 0.30 eV on average, or 11% of their mean size (HSE06 by 0.31 eV and PBEsol by 0.29 eV), and by 1.1 at most, and had the right sign in 14 of the 14 of 0.2 eV or more. It missed 4 distances between lines of unlike elements by 0.34 eV on average, or 0.16% (HSE06 by 0.26 eV and PBEsol by 0.53 eV), and by 0.5 at most. That met our own marks. It had no case like this one, with such a species on this sort of substrate, so these values' errors may be larger. On the molecules by which we chose the PAW files, r²SCAN's shifts differed on average from those of all-electron PySCF, whose whole core relaxes, by 0.03 eV for O (2%; 8 molecules; 0.05 eV in the final-state part alone), 0.29 eV for S (6%; 6 molecules; 0.05 eV in the final-state part alone), 0.05 eV for C (1%; 10 molecules; 0.03 eV in the final-state part alone) and 0.18 eV for Si (7%; 6 molecules; 0.11 eV in the final-state part alone). In tests on a few insulators and semiconductors, a line moved by 0.03 eV on average and 0.16 at most with the holes twice as far apart, at the same coverage (21 holes, in PBEsol); by 0.03 eV on average and 0.10 at most with a thicker slab (9 holes, in PBEsol); by 0.01 eV on average and 0.08 at most with a finer k-mesh (15 holes, in PBEsol); by 0.03 eV on average and 0.13 at most with a cutoff of 600 eV and exact projectors (9 holes, in r²SCAN). Between our thin slabs of one compound, the distance of the substrate's own lines from each other varies by up to about 0.4 eV (0.7 in SrTiO₃). No shift of a surface species from a free molecule was checked against measurements, and such a one also has the error of the face's vacuum level. The lines are for this coverage, and include the field of the species in the other cells. In three PBEsol tests outside metals, a quarter of the coverage moved a line by 0.14 to 0.37 eV, or 14 to 27% of the species' change to the vacuum level. A line also depends on its structure: bonds 0.02 Å shorter moved one molecule's Hf 4f by 0.22 eV.", "substrate": {"about": "Its own lines are of a hole on one atom near the clean slab's middle, which is only 4 Å under its outermost atoms, moved by their initial-state shifts to the mean of that element's atoms there.", "binding_energy_eV": {"Si 2p3/2": {"r²SCAN": 108.64, "HSE06": 108.69, "PBEsol": 108.4}, "O 1s": {"r²SCAN": 537.97, "HSE06": 537.95, "PBEsol": 537.94}}, "electronic_permittivity_in_the_slab's_middle_in_r²SCAN": 2.2, "change_of_the_vacuum_level_from_the_clean_face's_in_r²SCAN_eV": -0.13}, "lines": [{"line": "O 1s", "atom": "O1", "which_is": "O in CH3O3S, bonded to S, and to Si of the surface", "atoms_like_it_with_itself": 1, "bond_lengths_ang": {"S": [1.57], "surface Si": [1.66]}, "height_over_the_clean_face's_outermost_heavy_atom_ang": 0.1, "binding_energy_eV": {"r²SCAN": 539.29, "HSE06": 539.3, "PBEsol": 539.24}, "shifts": [{"from": "the substrate's own line", "eV": {"r²SCAN": 1.32, "HSE06": 1.35, "PBEsol": 1.3}, "initial-state_part_in_r²SCAN_eV": 1.39, "final-state_part_in_r²SCAN_eV": -0.07}, {"from": "free MeSO3H's O bonded to S", "eV": {"PBEsol": 0.72}, "initial-state_part_in_r²SCAN_eV": 1.88, "final-state_part_in_r²SCAN_eV": -1.03}], "in_r²SCAN": {"bader_charge_without_and_with_the_hole_e": [-1.47, -0.84], "species'_gain_of_bader_electrons_with_the_hole": 0.14, "correction_for_the_hole's_images_already_included_eV": 2.12}}, {"line": "S 2p3/2", "atom": "S2", "which_is": "S in CH3O3S, bonded to 3 O and C", "atoms_like_it_with_itself": 1, "bond_lengths_ang": {"O": [1.42, 1.45, 1.57], "C": [1.76]}, "height_over_the_clean_face's_outermost_heavy_atom_ang": 1.4, "binding_energy_eV": {"r²SCAN": 174.83, "HSE06": 175.04, "PBEsol": 174.46}, "shifts": [{"from": "free MeSO3H's S bonded to 3 O and C", "eV": {"r²SCAN": -0.03, "HSE06": -0.03, "PBEsol": -0.09}, "initial-state_part_in_r²SCAN_eV": 0.86, "final-state_part_in_r²SCAN_eV": -0.89}], "in_r²SCAN": {"bader_charge_without_and_with_the_hole_e": [3.16, 2.37], "species'_gain_of_bader_electrons_with_the_hole": 0.11, "correction_for_the_hole's_images_already_included_eV": 2.2}}, {"line": "C 1s", "atom": "C3", "which_is": "C in CH3O3S, bonded to 3 H and S", "atoms_like_it_with_itself": 1, "bond_lengths_ang": {"H": [1.09, 1.09, 1.09], "S": [1.76]}, "height_over_the_clean_face's_outermost_heavy_atom_ang": 2.1, "binding_energy_eV": {"r²SCAN": 291.78, "HSE06": 291.85, "PBEsol": 291.72}, "shifts": [{"from": "free MeSO3H's C bonded to 3 H and S", "eV": {"r²SCAN": -0.35, "HSE06": -0.35, "PBEsol": -0.38}, "initial-state_part_in_r²SCAN_eV": 0.34, "final-state_part_in_r²SCAN_eV": -0.69}], "in_r²SCAN": {"bader_charge_without_and_with_the_hole_e": [-0.16, -1.19], "species'_gain_of_bader_electrons_with_the_hole": 0.08, "correction_for_the_hole's_images_already_included_eV": 2.26}}, {"line": "O 1s", "atom": "O4", "which_is": "O in CH3O3S, bonded to S", "atoms_like_it_with_itself": 1, "bond_lengths_ang": {"S": [1.42]}, "height_over_the_clean_face's_outermost_heavy_atom_ang": 2.2, "binding_energy_eV": {"r²SCAN": 538.21, "HSE06": 538.22, "PBEsol": 538.24}, "shifts": [{"from": "the substrate's own line", "eV": {"r²SCAN": 0.24, "HSE06": 0.26, "PBEsol": 0.3}, "initial-state_part_in_r²SCAN_eV": 0.08, "final-state_part_in_r²SCAN_eV": 0.16}, {"from": "free MeSO3H's O bonded to S", "eV": {"r²SCAN": -0.23, "HSE06": -0.23, "PBEsol": -0.28}, "initial-state_part_in_r²SCAN_eV": 0.56, "final-state_part_in_r²SCAN_eV": -0.79}], "in_r²SCAN": {"bader_charge_without_and_with_the_hole_e": [-1.3, -0.71], "species'_gain_of_bader_electrons_with_the_hole": 0.09, "correction_for_the_hole's_images_already_included_eV": 2.23}}, {"line": "O 1s", "atom": "O5", "which_is": "O in CH3O3S, bonded to S", "atoms_like_it_with_itself": 1, "bond_lengths_ang": {"S": [1.45]}, "hydrogen_bonds": ["accepted from O, 1.78 Å from the H", "accepted from O, 2.01 Å from the H"], "height_over_the_clean_face's_outermost_heavy_atom_ang": 1.0, "binding_energy_eV": {"r²SCAN": 538.39, "HSE06": 538.38, "PBEsol": 538.42}, "shifts": [{"from": "the substrate's own line", "eV": {"r²SCAN": 0.42, "HSE06": 0.43, "PBEsol": 0.48}, "initial-state_part_in_r²SCAN_eV": 0.45, "final-state_part_in_r²SCAN_eV": -0.03}, {"from": "free MeSO3H's O bonded to S", "eV": {"r²SCAN": -0.05, "HSE06": -0.06, "PBEsol": -0.1}, "initial-state_part_in_r²SCAN_eV": 0.93, "final-state_part_in_r²SCAN_eV": -0.98}], "in_r²SCAN": {"bader_charge_without_and_with_the_hole_e": [-1.36, -0.76], "species'_gain_of_bader_electrons_with_the_hole": 0.11, "correction_for_the_hole's_images_already_included_eV": 2.18}}, {"line": "Si 2p3/2", "atom": "Si6", "which_is": "surface Si bonded to 3 O, and to O of the species", "atoms_like_it_with_itself": 1, "bond_lengths_ang": {"O": [1.6, 1.6, 1.6], "species O": [1.66]}, "height_over_the_clean_face's_outermost_heavy_atom_ang": -1.4, "binding_energy_eV": {"r²SCAN": 109.08, "HSE06": 109.14, "PBEsol": 108.83}, "shifts": [{"from": "the substrate's own line", "eV": {"r²SCAN": 0.44, "HSE06": 0.45, "PBEsol": 0.43}, "initial-state_part_in_r²SCAN_eV": 0.47, "final-state_part_in_r²SCAN_eV": -0.03}], "in_r²SCAN": {"bader_charge_without_and_with_the_hole_e": [3.23, 3.5], "correction_for_the_hole's_images_already_included_eV": 1.97}}], "agreement_of_the_functionals": {"shifts_whose_sign_they_agree_on": 7, "shifts_whose_sign_they_disagree_on": 0, "other_shifts_within_0.1_eV_of_zero_in_one_or_more": 2, "their_mean_span": "0.06 eV, or 13% of the shifts' mean size"}, "clean_face's_top_atoms'_binding_energies_in_r²SCAN_eV": ["O bonded to H and Si, 0.3 Å deep: 538.52", "Si bonded to 4 O, 1.4 Å deep: 108.74", "O bonded to 2 Si, 1.3 Å deep: 538.13", "Si bonded to 4 O, 1.8 Å deep: 108.64", "O bonded to 2 Si, 1.9 Å deep: 538.04", "Si bonded to 4 O, 2.3 Å deep: 108.73", "O bonded to 2 Si, 2.9 Å deep: 537.98", "Si bonded to 4 O, 2.9 Å deep: 108.63"], "structure": {"about": "In Å, with z along the outward normal. The atoms with lines are numbered, and the rest of the species and the slab's nearest atoms follow.", "cell_ang": [[12.857, 0.0, 0.0], [-2.052, 12.692, 0.0], [0.0, 0.0, 22.0]], "atoms": ["O1 0.00 0.00 0.00", "S2 -0.73 0.45 1.31", "C3 -1.07 -1.13 1.99", "O4 0.16 1.19 2.14", "O5 -1.99 1.08 0.95", "Si6 0.24 0.71 -1.48", "H -1.69 -1.69 1.29", "H -1.60 -0.96 2.93", "H -0.13 -1.64 2.17", "O 0.43 -0.49 -2.53", "O -1.08 1.55 -1.83", "O 1.52 1.67 -1.36", "H -3.18 0.06 0.11", "H -3.16 2.64 0.47", "O -3.81 -0.57 -0.28", "O -3.84 3.17 0.04", "Si -2.31 1.46 -2.89", "Si 2.56 2.42 -2.34", "Si 1.42 -1.71 -2.91", "H 1.18 -3.50 -0.01", "O 0.27 -3.62 -0.31", "O 2.02 2.18 -3.85", "O 2.61 -1.69 -1.82", "O -2.81 -2.43 -1.91"]}, "run_times": ["the ground state of a slab in VASP, in PBEsol and then r²SCAN and then HSE06, with its answer to a field (118 atoms): 1,248 s on 16 vCPUs (AMD EPYC).", "a core hole of a slab in VASP, in PBEsol and then r²SCAN and then HSE06, 6 runs (118 atoms): 699 to 1,091 s each on 16 vCPUs (AMD EPYC)."]}